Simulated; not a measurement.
{"formula": "La4ZnSn3", "space_group": "Pmm2", "property": "Mössbauer parameters", "of": {"nucleus": "119Sn"}, "method": {"name": "r²SCAN", "program": "dft", "known_error": "In our tests its isomer shifts missed 27 measured ones by 0.12 mm/s on average, and its splittings were typically a quarter off, and too large for tin(II)."}, "notes": ["The parameters are for atoms at rest. Velocities are for the γ ray of 23.87 keV. The splitting has the sign of eQVzz, for the excited level's tabulated quadrupole moment Q of −132 mb (Stone, IAEA, INDC(NDS)-0833, 2021). A site's number counts its element's sites in the structure's order.", "The hyperfine field rests on the calculated magnetic order, leaves out its orbital and dipolar parts, and isn't given as a value. At Sb in Pd₂MnSb it was 15% too large (Phys. Rev. C 13, OSTI 7362589).", "The isomer shift is against CaSnO₃ or SnO₂, from the density at the nucleus by a straight line that is fitted to the measured shifts of 27 sites. How well it ranks similar crystals hasn't been tested.", "Spin–orbit coupling is left out, which can move the gradients at and beside Sn. In our tests it moved some heavy elements' by next to nothing, and Bi's in Bi₂Se₃ by over half.", "The gradients are those of the magnetic state, whose order, uneven filling of the orbitals or slight distortion can give a site a gradient or an asymmetry that the structure's symmetry forbids.", "The remaining notes are on the crystal's structure and ground state.", "r²SCAN can give a metal moments that are too large, or that the real one lacks, and can choose the wrong order."], "values": {"sites": {"Sn1": {"isomer_shift_mm_per_s": 1.96, "quadrupole_splitting_mm_per_s": 1.28, "Vzz_1e21_V_per_m2": -15.4, "asymmetry": 0.08, "Vzz_axis": "along b", "contact_hyperfine_field_T": null}, "Sn2": {"isomer_shift_mm_per_s": 1.85, "quadrupole_splitting_mm_per_s": 0.62, "Vzz_1e21_V_per_m2": -7.05, "asymmetry": 0.62, "Vzz_axis": "along b", "contact_hyperfine_field_T": null}, "Sn3": {"isomer_shift_mm_per_s": 1.96, "quadrupole_splitting_mm_per_s": 1.28, "Vzz_1e21_V_per_m2": -15.4, "asymmetry": 0.1, "Vzz_axis": "along b", "contact_hyperfine_field_T": null}}, "mean_isomer_shift_mm_per_s": 1.92}, "structure": {"cell": {"a": 4.469, "b": 4.687, "c": 12.009}, "sites": [["La", "1a", 0, 0, 0], ["La", "1b", 0, 0.5, 0.4916], ["La", "1c", 0.5, 0, 0.7118], ["La", "1d", 0.5, 0.5, 0.2174], ["Zn", "1a", 0, 0, 0.2791], ["Sn", "1b", 0, 0.5, 0.7712], ["Sn", "1c", 0.5, 0, 0.4263], ["Sn", "1d", 0.5, 0.5, 0.938]], "relaxed_in": "r²SCAN", "starting_structure": "a calculated one from the Alexandria database"}, "ground_state": {"method": "r²SCAN", "program": "dft", "energy_above_hull_meV_per_atom": 77, "magnetic_order": "antiferromagnetic"}, "notes_on_the_results": {"notes": ["At Sn1 the calculation gives a contact hyperfine field of size 3.3 T.", "At Sn2 the calculation gives a contact hyperfine field of size 6.7 T.", "At Sn3 the calculation gives a contact hyperfine field of size 4.4 T.", "By Löwdin's projections, Sn1's valence shell holds 1.37 s and 2.94 p electrons, of which the p orbital along the axis of Vzz holds 1.12 electrons, and the two across it 0.91 each on average; Sn2's valence shell holds 1.42 s and 3.38 p electrons, of which the p orbital along the axis of Vzz holds 1.12 electrons, and the two across it 1.13 each on average; Sn3's valence shell holds 1.37 s and 2.95 p electrons, of which the p orbital along the axis of Vzz holds 1.12 electrons, and the two across it 0.92 each on average. These counts move charge from anions to cations, so they compare only between sites with like neighbours, and to about 0.03 electron. In our tests such counts followed large changes of a gradient, but not always those of about 10%. In a few test crystals an s electron was worth about +3.6 mm/s of shift, and a p electron −0.4."]}, "run_times": {"this_property": ["r²SCAN single point with electric field gradients, 2 runs (16 atoms, spin-polarised): 2.6 min (180 k-points) and 3.9 min (396 k-points) on 16 vCPUs (AMD EPYC).", "r²SCAN single point (16 atoms, 168 k-points, spin-polarised): 4.5 min on 16 vCPUs (AMD EPYC).", "Together these used 2.9 vCPU-hours."]}}